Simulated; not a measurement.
{"formula": "CrO3", "space_group": "P2_1/c", "property": "effective masses", "method": {"name": "r²SCAN+rVV10 without spin–orbit coupling or phonons, as the bare bands' conductivity masses, averaged over each edge's carriers at 300 K", "program": "The DFT code and BoltzTraP2 26.3.1", "known_error": "We have no test on bands as narrow as its holes', whose masses depend strongly on the functional, and whose real carriers often hop as small polarons, while in our tests the electrons' masses of 12 semiconductors were 8% off HSE06's."}, "notes": ["A carrier's mass is the harmonic mean over directions.", "The distance to the next band is the least at one k-point, among the states within 0.1 eV of the edge.", "Coordinates of k are in the reciprocal axes of the conventional cell.", "The remaining notes are on the crystal's structure and ground state.", "The gap in r²SCAN+rVV10 is typically 20 to 30% too narrow, by our tests."], "caution": "Some of these results are doubtful; see the notes after them.", "structure": {"cell": {"a": 6.289, "b": 4.623, "c": 8.257, "beta": 107.9}, "sites": [["Cr", "4e", 0.1735, 0.0146, 0.2927], ["O", "4e", -0.0034, 0.2426, 0.6502], ["O", "4e", 0.3138, 0.1805, 0.4549], ["O", "4e", 0.3307, 0.6365, 0.7046]], "relaxed_in": "r²SCAN+rVV10", "starting_structure": "a calculated one from the Alexandria database"}, "values": {"electron_mass_mₑ": 2.2, "electron_masses_by_direction_mₑ": {"along b": 0.89, "at 13° from a": 6.2, "at 13° from the normal to the ab plane": 15}, "electron_density_of_states_mass_mₑ": 3.7, "effective_density_of_conduction_states_at_300_K_per_cm3": 1.8e+20, "conduction_bottom_at": "zone-boundary point k = (0.5, 0, 0)", "distance_to_the_next_conduction_band_eV": 0.0, "hole_mass_mₑ": 15, "hole_masses_by_direction_mₑ": {"along [101]": 9.6, "at 15° from [10−1]": 16, "along b": 25}, "hole_density_of_states_mass_mₑ": 22, "effective_density_of_valence_states_at_300_K_per_cm3": 2.6e+21, "valence_top_at": "near k = (0.27, 0.37, 0.13)", "distance_to_the_next_valence_band_eV": 0.0}, "ground_state": {"method": "r²SCAN+rVV10", "program": "dft", "energy_above_hull_meV_per_atom": 78, "magnetic_order": "none"}, "notes_on_the_results": {"notes": ["A check of the slopes at some points suggests that the interpolation makes the holes about 9% too heavy.", "The remaining notes are on the crystal's structure and ground state.", "Another structure of this formula, one from the Materials Project in space group Ama2, lies 36 meV per atom below the crystal."]}, "run_times": {"this_property": ["r²SCAN+rVV10 single point with band energies, 5 runs (16 atoms, 50 k-points): from 8 s (bands at 72 k-points) to 17 s (bands at 254 k-points) on 16 vCPUs (AMD EPYC), summing to 59 s.", "r²SCAN+rVV10 single point with band energies (16 atoms, 50 k-points, bands at 1 k-point): 7 s on 4 vCPUs (AMD EPYC).", "BoltzTraP2, band interpolation and Boltzmann transport (16 atoms, 7 bands, 573 irreducible k-points): 11 s on 4 vCPUs (AMD EPYC).", "Together these used 17 vCPU-minutes."]}}